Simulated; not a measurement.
{"formula": "BaMnMoO6", "space_group": "P312", "property": "magnetic ordering temperature, exchange couplings and magnons", "method": {"name": "r²SCAN+U (U = 1.7 eV on Mn and 2.7 eV on Mo) fit to collinear orders' energies, with a classical Monte Carlo", "program": "The DFT code and UppASD 6.0.2", "known_error": "On oxides and fluorides with a U it was mostly too low, and came within a quarter of the measured ordering temperature for 7 of 9 in our first test but only 1 of 11 in a second, where it gave 0.1 to 2 times the measured one, and it was far too high for a ferromagnetic iodide."}, "notes": ["These values belong to the calculated collinear order, which may well not be the real one, and another order would have others.", "The couplings are from the energies of collinear orders, with the relaxed crystal held. 16 runs were made, in cells of up to 36 atoms. The k-meshes have 18 to 48 points.", "The Curie–Weiss temperature is much rougher than an ordering temperature, and can have the wrong sign where couplings compete.", "A coupling's neighbours are the number of such pairs that an atom of its first site has, on average.", "With the same couplings, quantum spins S would have mean-field and Curie–Weiss temperatures (S + 1)/S times as large as these classical ones.", "With a U the couplings and magnons may still be too strong. Classical spins order too low, which can hide that in the temperature.", "The remaining notes are on the crystal's structure and ground state.", "In our tests on oxides, the gap in r²SCAN with a U missed measured ones by 0.5 eV on average, and was about as often too wide as too narrow.", "r²SCAN+U can choose the wrong magnetic order, or give one to a crystal that really has none."], "caution": "The crystal's structure or ground state is in some doubt; see the notes after the results.", "structure": {"cell": {"a": 5.116, "c": 5.709}, "sites": [["Ba", "1a", 0, 0, 0], ["Mn", "1d", "1/3", "2/3", 0.5], ["Mo", "1f", "2/3", "1/3", 0.5], ["O", "6l", 0.002, 0.3957, 0.311]], "relaxed_in": "r²SCAN+U (U = 1.7 eV on Mn and 2.7 eV on Mo)", "starting_structure": "a calculated one from the Alexandria database"}, "values": {"curie_temperature_K": 2.7, "mean_field_temperature_K": 3.8, "curie_weiss_temperature_K": 3.8, "model_keeps_the_order": true, "magnon_bandwidth_meV": 1.0, "spin_wave_stiffness_meV_Å2": 2.7, "exchange_stiffness_pJ_per_m": 0.02, "mean_spins_with_what_they_induce_μB": {"Mn": 3.0}, "chief_couplings": [{"pair": "Mn–Mn", "distance_Å": 5.12, "neighbours": 6, "J_meV": 0.15}, {"pair": "Mn–Mn", "distance_Å": 7.67, "neighbours": 6, "J_meV": 0.02}]}, "ground_state": {"method": "r²SCAN+U", "program": "dft", "energy_above_hull_meV_per_atom": 80, "magnetic_order": "ferromagnetic", "kind_of_order_is_decided_in_this_method": false}, "notes_on_the_results": {"notes": ["They are fitted to E = −Σ J e·e over pairs of unit vectors, so a positive J favours parallel spins. There are 5 couplings, out to 8.9 Å, which take in those of longer bonds. Of the couplings, 3 are too small to tell from none, and taken as none. The fit misses the energies by 0.02 meV per spin, where those energies span 0.69 meV per spin.", "All of one atom's couplings add up to: Mn +0.99 meV.", "In the model this order is stable against every small turn, so no spiral, canting or other order lies lower.", "The magnons are from linear spin-wave theory without anisotropy. Their stiffness is the geometric mean of three principal values that run from 1.0 to 4.3 meV Å².", "The remaining notes are on the crystal's structure and ground state.", "The magnetic order is undecided, since the lowest states are too close to rank with confidence.", "The gap depends on the order: in r²SCAN+U and on the same k-points, another state, with opposed spins and no net moment, has a gap that is 0.08 eV wider."]}, "run_times": {"this_property": ["r²SCAN+U single point, 6 runs (18 atoms, spin-polarised): from 20 s (48 k-points) to 31 s (36 k-points) on 4 vCPUs (AMD EPYC), summing to 2.6 min.", "r²SCAN+U single point, 10 runs (36 atoms, spin-polarised): from 14 s (18 k-points) to 24 s (24 k-points) on 16 vCPUs (AMD EPYC), summing to 3.1 min.", "UppASD, classical Heisenberg Monte Carlo temperature scan with the model's ground state and spin waves (1 spin and 6 couplings per cell, supercells of some thousands of spins): 28 s on 16 vCPUs (AMD EPYC).", "Together these used 68 vCPU-minutes."]}}